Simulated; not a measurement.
{"step": "Ti(N(CH3)2)2Cl2* → Ti(N(CH3)2)2Cl* + Cl*", "covered_by": "CH3*, 10 in the cell, or 7.3 a nm²", "face": "C54-TiSi₂(111)", "about": "Part of a network of reactions for the thermal atomic layer deposition of TiSi2 on itself. The slab was cut from the crystal at rev-vdW-DF2's lattice (a = 4.805, b = 8.267, c = 8.541 Å), and is 6.9 Å thick, with its lowest 42% of atoms held and Si outermost. In rev-vdW-DF2 it had the lowest surface energy of 26 endings of 9 low-index faces that aren't polar, each in its smallest cell, at chemical potentials midway between those of the film's equilibria with its two neighbouring solids. In rev-vdW-DF2's tests of this slab with Cl, CO and an adatom, a finer k-mesh than the energies' moved an energy of adsorption by up to 0.01 eV (1.1%), a wider cell (where the site was the same) by 0.006 eV (0.5%), and more held layers by 0.04 eV (3.5%), where the percentages are of those energies' mean size. The film is taken to be this form of the crystal, though it may grow in another, or be amorphous.", "method": "Plane-wave PAW DFT in our DFT code. rev-vdW-DF2 made the structures and vibrations, from starts that learned potentials proposed, and r²SCAN+rVV10, optB88-vdW and RPBE are single points on those structures. optB88-vdW is close kin to rev-vdW-DF2, so their agreement shows little. RPBE has no dispersion, so it binds large fragments too weakly, to the slab and to each other. A star marks what is adsorbed. Energies are electronic, with no zero-point energy unless they say so. PET-MAD ran with D3 dispersion. The slab is Ti24Si48, with its lowest 30 atoms held, in a cell of 1.36 nm² by 27.5 Å, with a dipole correction. Its k-mesh is 2×2 shifted for structures and 3×3 for energies, which are extrapolated from a Gaussian smearing of 0.2 eV. Each energy had a search for lower electronic states. rev-vdW-DF2's also tested for a magnet, and the other methods have spin only where it found one. In a bond or a structure the slab's atoms are marked (s) and the layer's (l), and z is from the slab's highest atom under the layer alone. Atoms count as bonded within 1.22 times the sum of their covalent radii plus 0.1 Å, and hollows of different stacking aren't told apart. Wavenumbers are with the slab held still, so by the reduced mass the stretch of a bond to one of its atoms is too low, by up to about half where that atom is much the lighter. The layer is held still too, so the stretch of a heavy atom's bond to one of its light atoms can be several times too low. The layer's copies are spectators, and whatever the equation names is added to them. Every structure has that same count, which stay whole on the slab but are arranged anew, and its energy is taken against the layer alone, as its own search arranged it, which needn't be the lowest way. What is added can squeeze the spectators into the rest of a small cell, which can cost more than on a wide face at this coverage. Only a metal atom that is added, bare or in a complex, may bond to spectators, and not if one of its ligands is their like. Any other bond to one counts as another species, and so as another step. Whether such a layer would form, or last at a process's temperature, isn't tested here. Each reactant and product is at its lowest found, in a cell of its own with the whole layer. But Ti(N(CH3)2)2Cl2* was sought by landing the free molecule, so a lower form may lie behind a barrier. A path may pass through such a form, and the values still count from the given one.", "the_layer_alone_in_rev-vdW-DF2": {"copies_by_their_bonds": {"C to 1 Si": 7, "C to 1 Si and 1 Ti; H to 1 Ti": 3}, "it_rebuilds_the_face": "It moves atoms of the slab by up to about 1.5 Å."}, "search": "The learned potential PET-MAD began 18 scans and 40 guesses with the bonds half made, tried tops in 112 further arrangements of the spectators, and refined the lowest. DFT tried 3 of its lowest paths, and a lower one may exist. Moves between sites, of the spectators too, are taken to be faster than the step.", "known_errors": ["Against 15 barriers of small molecules on Ru, Rh, Ir and NiAl, derived from measurements (three are those of functionals that match molecular beams, one of them RPBE), the mean absolute error was 0.41 eV (46% of the mean size) in rev-vdW-DF2, 0.50 (55%) in r²SCAN+rVV10, 0.35 (39%) in optB88-vdW and 0.16 (18%) in RPBE. On average rev-vdW-DF2 put the 7 from the gas 0.56 eV (77%) too low, the 5 splittings on the surface 0.29 eV (31%) too low and the 3 recombinations 0.28 eV (22%) too high. In rev-vdW-DF2, 29 differences between them of over 0.2 eV (0.87 on average) were 58% off, and 86% had the right sign. So rev-vdW-DF2 missed our pass mark (0.2 eV and 25%, with differences under 50% off and 85% right in sign). RPBE met it. Trends between faces are barely tested. No measured case had a halogen, a precursor or a large ligand, or was on Mo or a silicide.", "In all 26 whole reactions that were checked against tabulated enthalpies (of metal halides, carbonyls and RuO₄), all four methods put the way from the gaseous precursor to the film too far uphill, by a mean 1.6 to 1.9 eV a molecule (47% to 57% of the mean size). Their spread doesn't show this error, and how it's shared among the steps is unknown.", "That check is of clean faces. Among spectators only two values were checked, water's binding among O on Ru and CO's barrier to burning among O on Rh (with 0.44 of a layer, against the measured 0.5), and the mean absolute error was 0.18 eV (20% of the mean size) in rev-vdW-DF2, 0.33 (37%) in r²SCAN+rVV10, 0.18 (21%) in optB88-vdW and 0.27 (30%) in RPBE. These are too few for a pass.", "A lower arrangement may exist. A fragment that is no step's reactant has seldom had such a start.", "Of 161 random states and tops on covered faces, a search twice as long from another seed found one lower by over 0.1 eV for 29 (18%), by 1.12 eV at most, and only a higher one for 25. It found one for 1 of the 2 that had none.", "In 14 random cases with no spin in the narrower cells, VASP's r²SCAN+rVV10 gave the saddles' heights over their two ends within 0.008 eV of this program's on average (1.0% of their mean size), and 0.04 eV at worst."], "outcome": "The top is a saddle that was converged on DFT's forces, with a negative curvature along its mode. DFT relaxations from its two sides gave the structures before and after it. Those could stop at 0.05 eV/Å, so either may be a shelf and no true minimum.", "top_above_the_reactants_eV": {"covered": {"r²SCAN+rVV10": 1.7, "optB88-vdW": 1.31, "RPBE": 2.56}, "clean": {"rev-vdW-DF2": 0.85, "r²SCAN+rVV10": 0.95, "optB88-vdW": 0.89, "RPBE": 0.91}}, "top_above_the_free_molecule_eV": {"covered": {"r²SCAN+rVV10": 1.24, "optB88-vdW": 0.75, "RPBE": 2.89, "signs": "agree"}, "clean": {"rev-vdW-DF2": -0.88, "r²SCAN+rVV10": -0.89, "optB88-vdW": -0.94, "RPBE": 1.08}}, "rise_of_the_top_from_the_clean_face_eV": {"r²SCAN+rVV10": 2.13, "optB88-vdW": 1.69, "RPBE": 1.81, "signs": "agree"}, "rates": {"about": "By transition-state theory, at kT/h over the highest in free energy of the top and the two sides, with no tunnelling, diffusion or count of equivalent paths. Where two fragments meet, a constant is per site, and is to be multiplied by both coverages. The adsorbate's atoms vibrate harmonically on a rigid slab, with imaginary modes and those under 50 cm⁻¹ raised to that, which understates the entropy of what is loosely bound. They leave out the layer's own vibrations and the entropy of its arrangements. The products apart have no energy here, so no rise to them is counted.", "°C": [200, 300, 400], "forward": {"rev-vdW-DF2_zero_point_change_to_the_top_eV": 0.01, "rev-vdW-DF2_prefactor_over_the_top_at_300_°C_per_s": "1.3e+11", "log10_rate_constant_per_s": {"rev-vdW-DF2": [-5.2, -2.4, -0.4], "r²SCAN+rVV10": [-7.0, -3.9, -1.7], "optB88-vdW": [-2.9, -0.5, 1.3], "RPBE": [-16.2, -11.4, -8.1], "range": [13.3, 10.9, 9.4], "range_without_RPBE": [4.1, 3.4, 3.0]}}, "from_the_gas": {"about": "Of an ideal gas that is trapped at every collision, and then either leaves or takes this step, on 15 sites a nm². It assumes a free way to where the path begins, which may be a ready hole in the layer, so the real chance may be orders of magnitude lower.", "collisions_per_site_and_s_at_10_Pa": [5600.0, 5100.0, 4700.0], "log10_chance_per_collision_if_the_way_in_is_free": {"rev-vdW-DF2": [-19.6, -17.3, -15.6], "r²SCAN+rVV10": [-20.7, -18.2, -16.4], "optB88-vdW": [-15.5, -13.9, -12.7], "RPBE": [-38.2, -32.6, -28.7], "range": [22.7, 18.7, 16.0], "range_without_RPBE": [5.2, 4.3, 3.7]}}}, "in_rev-vdW-DF2": {"apart": {"Ti(N(CH3)2)2Cl2*": "it lies clear of the slab"}, "along_the_path": {"before": {"eV_against_the_top_on_the_structures_mesh": -1.26, "parting_Ti1–Cl21_Å": 2.26, "bonded": "it lies clear of the slab"}, "top": {"eV_against_the_top_on_the_structures_mesh": 0.0, "parting_Ti1–Cl21_Å": 3.49, "bonded": "Cl to 1 Ti; Ti to a spectator's C"}, "after": {"eV_against_the_top_on_the_structures_mesh": -0.08, "parting_Ti1–Cl21_Å": 4.42, "bonded": "Cl to 1 Si and 1 Ti; Ti to a spectator's C"}}, "at_the_top": {"bonds_to_the_slab_Å": {"Cl21–Ti(s)": [2.76]}, "own_bonds_Å": {"Ti1–N6": 1.89, "C2–N6": 1.46, "N6–C7": 1.46, "Ti1–N15": 1.89, "C11–N15": 1.46, "N15–C16": 1.45, "Ti1–Cl20": 2.26}, "bader_charge_e": -0.19, "bader_charges_e": {"Ti1": 1.84, "C2": 0.33, "N6": -1.1, "C7": 0.32, "C11": 0.32, "N15": -1.09, "C16": 0.34, "Cl20": -0.61, "Cl21": -0.68}, "work_function_eV": {"the_layer_alone": 3.85, "with_it": 3.55}, "moment_of_the_cell_μB": 0.32, "wavenumbers_cm-1": "28i 42 50 72 84 90 100 107 112 118 130 142 157 166 170 193 207 220 237 264 311 329 345 370 394 567 590 933 938 1034 1035 1050 1052 1100 1103 1113 1127 1231 1236 1382 1386 1405 1409 1416 1424 1429 1433 1438 1444 1453 1459 2882 2884 2888 2891 2926 2930 2933 2937 3019 3020 3049 3050", "to_the_nearest_spectators_Å": ["Ti1–C(l) 2.51", "H14–H(l) 2.32", "Cl21–H(l) 2.59"], "structure_Å": "Ti1 0.00 0.00 3.16; C2 -2.47 1.11 4.37; H3 -1.90 2.03 4.21; H4 -3.47 1.22 3.90; H5 -2.62 0.98 5.46; N6 -1.78 -0.04 3.81; C7 -2.56 -1.26 3.99; H8 -2.14 -2.09 3.41; H9 -2.60 -1.54 5.06; H10 -3.59 -1.11 3.64; C11 2.43 -1.16 4.17; H12 2.65 -1.13 5.25; H13 3.03 -1.97 3.72; H14 2.76 -0.20 3.74; N15 1.01 -1.39 3.94; C16 0.57 -2.64 4.54; H17 -0.47 -2.85 4.30; H18 0.69 -2.61 5.64; H19 1.19 -3.48 4.16; Cl20 0.83 1.88 4.10; Cl21 -1.60 -1.99 0.79; Ti(s) -2.77 -1.63 -1.69; C(l) 1.09 0.51 0.95; H(l) 3.85 -0.04 1.70; H(l) -3.23 -0.13 1.56"}}, "notes": ["Ti(N(CH3)2)2Cl2* is bound differently on the clean face (Ti to 2 Si and 1 Ti; N to 1 Si (×2)), so the two faces' values are of unlike states.", "The two faces' tops are bound in unlike ways, so their difference includes a change of path.", "In RPBE the reactant lies above the free molecule at this structure, so barriers and rates from that state mean little there."], "doubts": ["Some of these results are doubtful; see the notes after them."], "notes_on_the_results": {"doubts": ["Ti(N(CH3)2)2Cl2*, with the layer, moves an atom of the slab by about 1.52 Å, so it doesn't simply lie on the face as that was cut.", "In rev-vdW-DF2 1 of 6 starts of Ti(N(CH3)2)2Cl2* didn't stay as they were. The lowest of those moved an atom of the surface by 2.1 Å, 0.06 eV below the given state, which may be short-lived.", "The top, with the layer, moves an atom of the slab by about 1.44 Å, so it doesn't simply lie on the face as that was cut."]}, "run_times": ["a search for a fragment's layers with the learned potential PET-MAD (168 atoms): 6,295 s on 16 vCPUs (AMD EPYC).", "anneals by molecular dynamics, and relaxations with a learned potential, and not DFT (112 atoms): 101 s on one shared H100.", "relaxations with a learned potential, and not DFT (112 atoms): 1 s on one shared H100.", "rev-vdW-DF2 relaxation of a slab in our DFT code, 5 runs (112 atoms): 136 to 306 s each on 16 vCPUs (AMD EPYC, Intel Xeon).", "rev-vdW-DF2 single point on a slab in our DFT code, with a search for lower electronic states, 5 runs (112 atoms): 23 to 369 s each on 16 vCPUs (AMD EPYC).", "a search for a fragment's poses with the learned potential PET-MAD (93 atoms): 564 s on 16 vCPUs (AMD EPYC).", "a search for a step's saddles with the learned potential PET-MAD, 2 runs (93 to 133 atoms): 525 to 3,411 s each on 16 vCPUs (AMD EPYC, Intel Xeon).", "a search for a fragment's poses among spectators with the learned potential PET-MAD (133 atoms): 3,120 s on 16 vCPUs (AMD EPYC).", "rev-vdW-DF2 search for a saddle and its ends in our DFT code, with the learned potential PET-MAD choosing the steps (133 atoms): 2,279 s on 16 vCPUs (Intel Xeon).", "r²SCAN+rVV10 single point on a slab in our DFT code, with a search for lower electronic states, 2 runs (112 atoms): 249 to 341 s each on 16 vCPUs (AMD EPYC, Intel Xeon).", "optB88-vdW single point on a slab in our DFT code, with a search for lower electronic states, 2 runs (112 atoms): 47 to 147 s each on 16 vCPUs (AMD EPYC, Intel Xeon).", "RPBE single point on a slab in our DFT code, with a search for lower electronic states, 2 runs (112 atoms): 35 to 41 s each on 16 vCPUs (AMD EPYC).", "rev-vdW-DF2 single point on a slab in our DFT code, with a search for lower electronic states (133 atoms): 235 s on 32 vCPUs (Intel Xeon).", "r²SCAN+rVV10 single point on a slab in our DFT code, with a search for lower electronic states (133 atoms): 377 s on 32 vCPUs (AMD EPYC).", "optB88-vdW single point on a slab in our DFT code, with a search for lower electronic states (133 atoms): 222 s on 32 vCPUs (Intel Xeon).", "RPBE single point on a slab in our DFT code, with a search for lower electronic states (133 atoms): 298 s on 32 vCPUs (AMD EPYC).", "rev-vdW-DF2 force constants of an adsorbate by finite differences in our DFT code, 4 runs (133 atoms): 719 to 938 s each on 16 vCPUs (AMD EPYC, Intel Xeon)."]}